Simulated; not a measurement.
{"formula": "AlF3", "space_group": "Pm-3m", "property": "Raman spectrum", "method": {"name": "harmonic modes at Γ, from force constants and Born charges by perturbation theory in r²SCAN", "program": "The DFT code, with our own scripts for the modes and their symmetries", "known_error": "In our tests on 40 insulators, half of 110 measured Raman lines were met within 1.4%, and nine in ten within 7%."}, "notes": ["The remaining notes are on the crystal's structure and ground state.", "A real form can lie above another if it is made at high pressure or temperature. DFT can also misrank two forms, as r²SCAN puts rutile above anatase, and hcp Co above bcc.", "The gap of a halide in r²SCAN is typically 25 to 35% too narrow, by our tests."], "caution": "Some of these results are doubtful; see the notes after them.", "values": {"lines_allowed_by_symmetry": 0, "strongest_line_cm-1": null, "strongest_line_percent_of_area": null, "strongest_line_efficiency_1e-9_per_cm_per_sr": 0, "total_efficiency_1e-9_per_cm_per_sr": 0, "lines": [], "optical_modes_by_where_symmetry_allows_them": {"infrared": "2T1u", "neither Raman nor infrared": "T2u"}, "mean_electronic_permittivity": 1.85}, "structure": {"cell": {"a": 3.596}, "sites": [["Al", "1a", 0, 0, 0], ["F", "3d", 0.5, 0, 0]], "relaxed_in": "r²SCAN", "starting_structure": "a calculated one from the Materials Project"}, "ground_state": {"method": "r²SCAN", "program": "dft", "energy_above_hull_meV_per_atom": 10, "magnetic_order": "none"}, "notes_on_the_results": {"notes": ["There is no first-order Raman line. Weaker scattering by pairs of phonons isn't calculated.", "Its harmonic spectrum, by frozen waves, has a mode of 63i cm⁻¹ at R, so the crystal may distort at 0 K, and all of this is for the undistorted structure.", "The remaining notes are on the crystal's structure and ground state.", "The crystal lies 10 meV per atom above another structure of this formula, a measured one (COD 1000467) in space group R-3c."]}, "run_times": {"this_property": ["r²SCAN DFPT Γ-point phonons, permittivity and Born charges with their ground state (4 atoms, 256 k-points, further k-points of its own for the field's response): 9 s on 4 vCPUs (AMD EPYC)."]}}